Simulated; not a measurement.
{"formula": "Y12Ni6Bi", "space_group": "Im-3", "property": "magnetic moments under pressure", "method": {"name": "r²SCAN, from cells of slightly less and more volume with the shape and atoms relaxed, at 0 K", "program": "dft", "known_error": "In our tests of r²SCAN on three strongly magnetic metals, the net moment's fall with pressure was within 12% of the measured one in two of them, but three times too small in YFe₂, and in 29 crystals whose d ln m/d ln V was 1 or more, another meta-GGA found no magnetic order in half, and typically differed by a factor of two in the rest."}, "notes": ["The values leave out spin–orbit coupling."], "caution": "The crystal's structure or ground state is in some doubt; see the notes after the results.", "values": {"log_moment_slope_with_log_volume": 7.26, "hydrostatic_bulk_modulus_GPa": 58.2}, "structure": {"cell": {"a": 9.775}, "sites": [["Y", "24g", 0, 0.1899, 0.3076], ["Ni", "12e", 0.1204, 0, 0.5], ["Bi", "2a", 0, 0, 0]], "relaxed_in": "r²SCAN", "starting_structure": "a calculated one from the Alexandria database"}, "ground_state": {"method": "r²SCAN", "program": "dft", "energy_above_hull_meV_per_atom": 0, "magnetic_order": "ferromagnetic", "kind_of_order_is_decided_in_this_method": false}, "notes_on_the_results": {"notes": ["With 2% less and more volume (steps of 0.02 in ln V), and the shape and atoms relaxed, in the same magnetic order, the pressure changes by +1.21 and −1.11 GPa, which is a bulk modulus of 58.2 GPa.", "The integral of the spin density's size, which is 0.08 μB per atom, changes by −16.60% when squeezed and by +12.44% when stretched, so d ln m/d ln V is 7.26. The net moment changes by −0.211 and +0.154 μB per formula unit.", "The remaining notes are on the crystal's structure and ground state.", "The magnetic order is undecided, since the lowest states are too close to rank with confidence. DFT often gives a metal weak moments that the real one lacks, so this one's may not be real."]}, "run_times": {"this_property": ["r²SCAN relaxation in a fixed cell, 3 runs (19 atoms, 6×6×6 k-mesh, spin-polarised): from 46 s (3 steps) to 70 s (5 steps) on 16 vCPUs (AMD EPYC), summing to 2.9 min."]}}